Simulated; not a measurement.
{"formula": "SrC2", "space_group": "I4/mmm", "property": "Seebeck coefficient against doping and temperature", "of": {"carriers": "holes"}, "method": {"name": "Boltzmann equation at a constant relaxation time, on HSE06's bands with spin–orbit coupling, as our own script fitted them to its levels and r²SCAN's", "program": "The DFT code and BoltzTraP2 26.3.1", "known_error": "In our only tests with gaps over 1 eV in r²SCAN, on three oxides and TiCoSb, whose gaps reach 2.2 eV, it fell short of all 14 measured coefficients, typically by a third."}, "notes": ["BoltzTraP2 interpolated the bands from 269 k-points that symmetry leaves distinct, and misses further points near the edges by about 2 meV.", "Each mass is that of one parabolic band with as many holes and the same conductivity or Seebeck coefficient.", "The values without an axis are for grains of all orientations side by side.", "While one sign of carrier conducts, the coefficient depends on how the relaxation time changes with energy, and not on its length. The second set of values has scattering in proportion to the density of states, which in doped crystals missed measurements by more, nearly always falling short, and sometimes had the wrong sign.", "Doping only moves the Fermi level in the static crystal's bands, which is crude at 10²¹ per cm³. Phonon drag and polarons are left out, and whether the crystal can be so doped or so heated isn't calculated.", "The remaining notes are on the crystal's structure and ground state.", "The gap in r²SCAN is typically 20 to 30% too narrow, by our tests."], "caution": "Some of these results are doubtful; see the notes after them.", "structure": {"cell": {"a": 4.101, "c": 6.806}, "sites": [["Sr", "2a", 0, 0, 0], ["C", "4e", 0, 0, 0.408]], "relaxed_in": "r²SCAN", "starting_structure": "a calculated one from the Materials Project"}, "values": {"net_doping_per_cm3": [1e+18, 1e+19, 1e+20, 1e+21], "seebeck_coefficient_microvolt_per_K": {"300 K": [695, 497, 301, 125], "600 K": [796, 598, 400, 214], "900 K": [851, 653, 455, 261]}, "seebeck_coefficient_with_scattering_by_density_of_states_microvolt_per_K": {"300 K": [655, 457, 264, 91], "600 K": [738, 539, 342, 154], "900 K": [794, 596, 399, 209]}, "seebeck_coefficient_by_axis_microvolt_per_K": {"a": {"300 K": [690, 492, 295, 112], "600 K": [768, 569, 371, 181], "900 K": [813, 614, 417, 222]}, "c": {"300 K": [701, 503, 308, 139], "600 K": [823, 625, 428, 243], "900 K": [878, 680, 482, 286]}}, "conductivity_over_relaxation_time_1e18_per_ohm_m_s": {"300 K": [0.0093, 0.093, 0.92, 9.4], "600 K": [0.0095, 0.095, 0.95, 9.7], "900 K": [0.0096, 0.096, 0.96, 9.6]}, "conductivity_over_relaxation_time_by_axis_1e18_per_ohm_m_s": {"a": {"300 K": [0.0077, 0.077, 0.77, 7.5], "600 K": [0.007, 0.07, 0.7, 6.6], "900 K": [0.006, 0.06, 0.6, 5.7]}, "c": {"300 K": [0.012, 0.12, 1.2, 13], "600 K": [0.015, 0.15, 1.5, 16], "900 K": [0.017, 0.17, 1.7, 18]}}, "fermi_level_below_the_valence_band_top_eV": {"300 K": [-0.14, -0.09, -0.02, 0.07], "600 K": [-0.34, -0.22, -0.1, 0.04], "900 K": [-0.56, -0.39, -0.21, -0.01]}, "conductivity_mass_in_electron_masses": {"300 K": [3.0, 3.0, 3.0, 3.0], "600 K": [3.0, 3.0, 3.0, 2.9], "900 K": [2.9, 2.9, 2.9, 2.9]}, "seebeck_mass_in_electron_masses": {"300 K": [4.8, 4.8, 4.8, 4.7], "600 K": [5.2, 5.2, 5.2, 5.4], "900 K": [5.3, 5.3, 5.3, 5.3]}, "highest_power_factor_over_relaxation_time_1e10_W_per_m_K2_s": {"300 K": 15, "600 K": 44, "900 K": 66}, "doping_at_that_power_factor_per_cm3": {"300 K": 1e+21, "600 K": 1e+21, "900 K": 1e+21}, "seebeck_coefficient_at_that_power_factor_microvolt_per_K": {"300 K": 125, "600 K": 214, "900 K": 261}, "gap_of_these_bands_eV": 2.95}, "ground_state": {"method": "r²SCAN", "program": "dft", "energy_above_hull_meV_per_atom": 11, "magnetic_order": "none"}, "notes_on_the_results": {"notes": ["The bands are r²SCAN's, corrected by a fit to HSE06's own levels at 66 k-points. Near the edges the fit misses a point that is left out of it by about 2 meV, on average.", "The bands have a gap of 2.95 eV, against a gap of 2.00 eV in r²SCAN with spin–orbit coupling.", "Within 0.3 eV of their top, the valence bands have maxima at a point near k = (0, 0, 0.8) (2 valleys) and at the zone-boundary point k = (0.5, 0.5, 0.5) (2 valleys, 0.17 eV lower). Here k is in the reciprocal axes of the conventional cell. Valleys with a barrier of under 15 meV between them count as one.", "The highest power factor is sought among the dopings of 10¹⁷ to 10²¹ per cm³ that give the coefficient the carriers' own sign, and leave the Fermi level within 0.5 eV of the gap. At 300, 600 and 900 K it is still rising at one of those limits."]}, "run_times": {"this_property": ["r²SCAN+SOC single point with band energies, 4 runs (3 atoms, 144 k-points): from 5 s (bands at 18 k-points) to 12 s (bands at 190 k-points) on 4 vCPUs (AMD EPYC), summing to 31 s.", "Gaussian-process model of a hybrid's correction to the bands, 3 runs: 1 s each on 4 vCPUs (Intel Xeon), summing to 3 s.", "HSE06+SOC single point with band energies, 2 runs (3 atoms, 5×5×5 k-mesh, light settings): 13 s (bands at 28 k-points) and 13 s (bands at 20 k-points) on 16 vCPUs (AMD EPYC).", "BoltzTraP2, band interpolation and Boltzmann transport (3 atoms, 4 bands, 269 irreducible k-points): 8 s on 4 vCPUs (Intel Xeon).", "BoltzTraP2, band interpolation and search for valleys (3 atoms, 4 bands, 269 irreducible k-points): 4 s on 4 vCPUs (Intel Xeon).", "Together these used 10 vCPU-minutes."]}}